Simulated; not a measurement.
{"what": "the N 1s and Si 2p XPS lines at a defect", "defect": "interstitial H", "place": "4.3 Å into the amorphous Si₃N₄ from interface 2, Si(001) under Si₃N₄", "stack": "Si₃N₄ on Si(001)", "series": ["XPS lines: interstitial H in a stack of Si₃N₄ on Si(001), by its depth at interface 2, Si(001) under Si₃N₄"], "model": "The clean cell has 253 atoms and is 11.5 × 11.5 Å in the plane. It repeats 19 Å of Si and 10 Å of amorphous Si₃N₄, with no vacuum. In the plane the Si has r²SCAN's lattice constant (a = 5.444 Å). The film is one small network of about 2.9 g/cm³, which stands in for the glass. 12% of its atoms are H, which its band edges and permittivity leave out. The channel's atoms with one, two and three bonds to N number 1, 6 and 2 at interface 1, and 2, 5 and 3 at interface 2. The cell has one twofold N atom and one fourfold N atom. The cell is one of 48 networks that were annealed by switching bonds under a model of springs, with 18 H atoms on chosen sorts of site. The learned potential PET-MAD relaxed the lowest, and r²SCAN chose among eight for a low energy, a clean gap, a small field in the channel and a usual density. The cell was aged until 47 anneals and pushes with PET-MAD proposed nothing that r²SCAN put 0.01 eV lower. r²SCAN then relaxed its atoms and its period. A real interface has many local structures, and this is only one.", "method": "XPS binding energies by ΔSCF in VASP 6.6.1, with plane waves to 420 eV and PAW potentials, in the screened hybrid HSE06, the meta-GGA r²SCAN and the GGA PBEsol, each self-consistent. A binding energy is the total energy with one core electron taken from one atom, less the ground state's, with the atoms held. The valence electrons relax about the hole. The hole is spherical and has no spin, and the other core electrons are frozen, so there are no multiplets, spin–orbit splittings, satellites or widths. The structures were relaxed beforehand in our DFT code's HSE06. The runs have the one k-point (¼, ¼, ¼). The electron leaves the cell, and the hole's periodic images are removed by this study's own solution of Komsa and Pasquarello's model, with the layers' calculated optical permittivities. That leaves a lone hole at its nearest interface, with the thick layer on each side going on for ever, and with any layer of under 8.5 Å between them as it is. No layer has free carriers. The defect has the lowest form that a search found near its site, from starts that were built by rule or proposed by learned potentials. It's named as it was built, and its bonds show what it became. Only a few of the added and near atoms have a hole. Most near ones were picked for a bond to an added atom or for the largest change of their potential in our DFT code, so they aren't typical. Each charge has the spin that a search for lower electronic states found in our DFT code, and keeps it with the hole. Of the charges that stayed at the defect, those given are up to three that HSE06 has lowest as the Fermi level crosses the gap of Si, with the one at its top, and the neutral one of a bare O vacancy. None under −4 was tried, and those over +4 only for some impurities and added protons. The defect's own images are removed by that model too, with static permittivities, and its cell is lined up with the clean stack at the far atoms. The PAW files are H, N and Si_GW. VASP's warning from BRMIX comes once, as a charged cell's run starts from neutral atoms' densities, and is harmless there. Where mixing didn't settle, a run went on by direct minimisation, and any error from FEXCP is that first try's.", "known_errors": "Against measurements, this study's HSE06 values (r²SCAN's at metals) were off on average by 0.32 eV (28.4%) in 55 shifts of atoms at interfaces or defects (with the right sign in 50 of the 51 of 0.3 eV or more), 0.33 eV (12.1%) in 16 shifts between layers (with the right sign in 16 of the 16 of 0.3 eV or more) and 0.42 eV (42% of a typical shift of 1 eV) in 38 lines counted from another element's or from a metal's Fermi level. Our marks are 25% with nine right signs in ten for each of the first two groups, and 0.5 eV for the third. By those, the first misses. Without GeO₂'s values, whose miss led us to change Ge's PAW file, the first group was 0.29 eV (26.6%) off, and the first misses. 49 more measured values have no calculated one. A measured peak's assignment to a bonding is itself often inferred, and some were measured on another shell, as Ga's and Ge's 3d. Of the shifts in the first two groups, Si's 36 were 0.20 eV (10.8%) off. As a test of the frozen core, HSE06's shifts between gas molecules were set against all-electron ΔSCF in PySCF: N 1s was, on average over 5 shifts, 0.07 eV (2%) off; Si 2p was, on average over 5 shifts, 0.26 eV (12%) too large. In r²SCAN, a cell of twice the area moved six shifts in three clean stacks by up to 0.04 eV (4% of a shift of 1 eV), and a 4 × 4 mesh of k-points by up to 0.01. A shift between two layers includes this model's interface dipole. Its error can only be judged from the band offsets, which have the functional's own error too. In our DFT code's HSE06 its barrier for holes from Si into amorphous Si₃N₄, as a mean over its interfaces, is 0.43 eV (23%) under the median of 5 laboratories' measurements. Over this study's defects the size checks average 0.02, 0.03 and 0.07 eV at charges 0, ±1 and ±2 (about 9, 3 and 6% of the initial-state changes), though far-reaching forms have none. At ±3 and ±4, where few have one, the correction for the defect's images averages 0.4 eV (25%). No higher charge has one, so those are the least sure. ", "conventions": "A shift is positive where the binding energy is higher, and counts from a layer's mean line in the clean stack: N 1s from that of the amorphous Si₃N₄ and Si 2p from that of the Si. A mean line is that of the layer's regular inner atoms, with their mean initial state and the mean screening of up to three of them. A shift's initial-state part is that of the core's Kohn–Sham level in the ground state, and its final-state part is the rest, which comes from how the hole is screened. Each binding energy is calculated as a difference from the same line in a gas, and put on an absolute scale by the measured N 1s at 405.56 eV in NH₃ (as given in Huang, J. Chem. Theory Comput., 20, 7990, 2024) and Si 2p at 107.3 eV in SiH₄ (as given in Ozaki, arXiv:1607.05544, 2016). A shift uses no measured value. The valence edge of Si is its bulk's, at the layer's middle in the clean stack, in each functional's own bands, and a crystal's includes spin–orbit coupling. Its distance from this cell's last filled level is our DFT code's, with r²SCAN's for PBEsol. A measurement from the Fermi level is higher by that level's height over the edge. An IAO charge is an atom's charge in our DFT code's intrinsic atomic orbitals, in HSE06, without the hole. Atoms keep their numbers in the clean stack. A depth counts from the plane that divides two layers, which an interface's own atoms can lie on either side of. Both interfaces are Si(001) under Si₃N₄. Added atoms follow the last. A change is an atom's binding energy with the defect, less its own in the clean stack. Places in Å count from the defect's centre, with z across the layers. A size check is what a cell of twice the area, relaxed again, would add to a line's initial-state part, going by the potential at that atom in our DFT code's HSE06. The values don't include it.", "mean_lines_of_the_clean_stack": [{"line": "Si 2p", "layer": "Si", "inner_atoms": 81, "of_which_a_hole_counts_in_the_mean": 1, "shift_eV": "the zero", "Si 2p binding energy from the valence edge of Si, eV": {"HSE06": 99.15, "r²SCAN": 99.3, "PBEsol": 99.61}, "standard_deviation_of_their_initial_state_shifts_in_PBEsol_eV": 0.13, "slope_of_the_layer's_initial_state_shifts_along_z_in_PBEsol_eV_per_nm": 0.06, "part of the line that is screening by the other layers, in the continuum model, eV": 0.02}, {"line": "Si 2p", "layer": "amorphous Si₃N₄", "inner_atoms": 23, "of_which_a_hole_counts_in_the_mean": 3, "shift_eV": {"HSE06": 2.58, "r²SCAN": 2.67, "PBEsol": 2.37}, "Si 2p binding energy from the valence edge of Si, eV": {"HSE06": 101.73, "r²SCAN": 101.97, "PBEsol": 101.98}, "standard_deviation_of_their_initial_state_shifts_in_PBEsol_eV": 0.36, "slope_of_the_layer's_initial_state_shifts_along_z_in_PBEsol_eV_per_nm": -0.1, "part of the line that is screening by the other layers, in the continuum model, eV": -0.12}, {"line": "N 1s", "layer": "amorphous Si₃N₄", "inner_atoms": 18, "of_which_a_hole_counts_in_the_mean": 3, "shift_eV": "the zero", "N 1s binding energy from the valence edge of Si, eV": {"HSE06": 397.28, "r²SCAN": 397.53, "PBEsol": 397.8}, "standard_deviation_of_their_initial_state_shifts_in_PBEsol_eV": 0.38, "slope_of_the_layer's_initial_state_shifts_along_z_in_PBEsol_eV_per_nm": -0.1, "part of the line that is screening by the other layers, in the continuum model, eV": -0.11}], "the_same_atoms_in_the_clean_stack": [{"atom": "N215", "place": "4.4 Å into the amorphous Si₃N₄ from interface 2", "bonds_angstrom": {"Si179": 1.747, "Si193": 1.75, "Si178": 1.793}, "bond_angles_degrees": [85, 119, 120], "iao_charge": -1.08, "N 1s shift, eV": {"HSE06": 0.11, "r²SCAN": 0.09, "PBEsol": 0.1}, "parts_of_PBEsol's_shift_eV": {"initial_state": 0.18, "final_state": -0.08}}, {"atom": "Si176", "place": "3.1 Å into the amorphous Si₃N₄ from interface 2", "bonds_angstrom": {"N236": 1.687, "N198": 1.707, "N232": 1.712, "N241": 1.803}, "iao_charge": 1.49, "Si 2p shift, eV": {"HSE06": 2.44, "r²SCAN": 2.53, "PBEsol": 2.24}, "parts_of_PBEsol's_shift_eV": {"initial_state": 0.95, "final_state": 1.29}}, {"atom": "N250", "place": "3.7 Å into the amorphous Si₃N₄ from interface 1", "bonds_angstrom": {"Si168": 1.662, "Si178": 1.706, "Si193": 1.735}, "bond_angles_degrees": [88, 120, 128], "iao_charge": -1.16, "N 1s shift, eV": {"HSE06": -0.56, "r²SCAN": -0.56, "PBEsol": -0.51}, "parts_of_PBEsol's_shift_eV": {"initial_state": -0.64, "final_state": 0.13}}], "with_the_defect": [{"charge": "+1", "net_spin_moment_mu_B": 0, "Fermi levels at which our DFT code's HSE06 has it lowest of the charges that stayed at the defect, in eV over the valence edge of Si where that layer comes nearest, in a gap of 1.13 eV": [0.0, 1.04], "place": "4.2 Å into the amorphous Si₃N₄ from interface 2", "new_bonds_angstrom": {"N139–Si178": 1.87, "N215–H254": 1.01}, "broken_bonds_angstrom": {"Si178–N215": 2.95}, "atoms_with_a_hole": [{"atom": "N215", "which": "bonded to the added H", "place": "4.5 Å into the amorphous Si₃N₄ from interface 2", "bonds_angstrom": {"H254": 1.013, "Si193": 1.716, "Si179": 1.739}, "bond_angles_degrees": [116, 119, 123], "iao_charge": -1.03, "N 1s shift, eV": {"HSE06": 0.72, "r²SCAN": 0.73, "PBEsol": 0.63}, "parts_of_PBEsol's_shift_eV": {"initial_state": 0.4, "final_state": 0.23}, "change_eV": {"HSE06": 0.61, "r²SCAN": 0.63, "PBEsol": 0.53}, "parts_of_PBEsol's_change_eV": {"initial_state": 0.21, "final_state": 0.32}, "size_check_eV": -0.05}, {"atom": "Si176", "which": "2.8 Å from the defect's centre", "place": "3.1 Å into the amorphous Si₃N₄ from interface 2", "bonds_angstrom": {"N236": 1.69, "N232": 1.707, "N198": 1.715, "N241": 1.794}, "iao_charge": 1.47, "Si 2p shift, eV": {"HSE06": 2.82, "r²SCAN": 2.9, "PBEsol": 2.57}, "parts_of_PBEsol's_shift_eV": {"initial_state": 1.29, "final_state": 1.28}, "change_eV": {"HSE06": 0.38, "r²SCAN": 0.37, "PBEsol": 0.34}, "parts_of_PBEsol's_change_eV": {"initial_state": 0.34, "final_state": 0.0}, "size_check_eV": -0.05}, {"atom": "N250", "which": "3.4 Å from the defect's centre", "place": "3.8 Å into the amorphous Si₃N₄ from interface 1", "bonds_angstrom": {"Si178": 1.68, "Si168": 1.68, "Si193": 1.718}, "bond_angles_degrees": [112, 121, 123], "iao_charge": -1.15, "N 1s shift, eV": {"HSE06": 0.33, "r²SCAN": 0.32, "PBEsol": 0.29}, "parts_of_PBEsol's_shift_eV": {"initial_state": 0.12, "final_state": 0.17}, "change_eV": {"HSE06": 0.89, "r²SCAN": 0.88, "PBEsol": 0.8}, "parts_of_PBEsol's_change_eV": {"initial_state": 0.76, "final_state": 0.04}, "size_check_eV": -0.03}], "near_atoms_angstrom": {"H254": [0.0, 0.0, 0.0], "N215": [0.87, 0.39, -0.34], "N200": [-1.4, -1.51, -0.15], "Si179": [1.46, 1.79, 0.51], "Si193": [1.42, -0.05, -1.91], "N198": [-1.63, 0.6, 1.8], "Si154": [-0.27, -2.7, 0.47], "Si170": [-2.4, -0.76, 1.11], "Si176": [-1.41, 2.13, 1.06], "N236": [0.14, 2.78, 0.95], "N143": [-1.11, 1.53, -2.32], "N251": [1.37, -2.73, -0.16], "H144": [-0.3, 2.14, -2.33], "Si192": [-1.98, -1.79, -1.81], "N202": [2.2, 1.28, 2.0], "Si178": [2.81, -1.82, -0.22], "N250": [2.94, -0.75, -1.51]}, "PBEsol's initial-state changes of the near atoms' lines, with no hole, eV": {"N215 1s": 0.21, "N200 1s": 0.65, "Si179 2p": 0.22, "Si193 2p": 0.35, "N198 1s": 0.43, "Si154 2p": 0.61, "Si170 2p": 0.45, "Si176 2p": 0.34, "N236 1s": 0.29, "N143 1s": 0.13, "N251 1s": 0.69, "Si192 2p": 0.38, "N202 1s": 0.28, "Si178 2p": 0.76, "N250 1s": 0.76}}, {"charge": "−1", "net_spin_moment_mu_B": 0, "Fermi levels at which our DFT code's HSE06 has it lowest of the charges that stayed at the defect, in eV over the valence edge of Si where that layer comes nearest, in a gap of 1.13 eV": [1.04, 1.13], "place": "4.6 Å into the amorphous Si₃N₄ from interface 2", "new_bonds_angstrom": {"Si176–H254": 1.43}, "broken_bonds_angstrom": {"Si176–N241": 2.91}, "atoms_with_a_hole": [{"atom": "N215", "which": "2.2 Å from the defect's centre", "place": "4.4 Å into the amorphous Si₃N₄ from interface 2", "bonds_angstrom": {"Si193": 1.746, "Si179": 1.754, "Si178": 1.769}, "bond_angles_degrees": [85, 124, 124], "iao_charge": -1.09, "N 1s shift, eV": {"HSE06": -0.27, "r²SCAN": -0.29, "PBEsol": -0.23}, "parts_of_PBEsol's_shift_eV": {"initial_state": -0.13, "final_state": -0.1}, "change_eV": {"HSE06": -0.38, "r²SCAN": -0.38, "PBEsol": -0.33}, "parts_of_PBEsol's_change_eV": {"initial_state": -0.31, "final_state": -0.02}, "size_check_eV": -0.03}, {"atom": "Si176", "which": "bonded to the added H", "place": "3.6 Å into the amorphous Si₃N₄ from interface 2", "bonds_angstrom": {"H254": 1.432, "N198": 1.708, "N236": 1.709, "N232": 1.765}, "iao_charge": 1.23, "Si 2p shift, eV": {"HSE06": 1.09, "r²SCAN": 1.2, "PBEsol": 0.98}, "parts_of_PBEsol's_shift_eV": {"initial_state": -0.3, "final_state": 1.28}, "change_eV": {"HSE06": -1.35, "r²SCAN": -1.33, "PBEsol": -1.26}, "parts_of_PBEsol's_change_eV": {"initial_state": -1.25, "final_state": -0.01}, "size_check_eV": -0.05}, {"atom": "N250", "which": "4.3 Å from the defect's centre", "place": "3.7 Å into the amorphous Si₃N₄ from interface 1", "bonds_angstrom": {"Si168": 1.666, "Si178": 1.716, "Si193": 1.734}, "bond_angles_degrees": [87, 117, 126], "iao_charge": -1.16, "N 1s shift, eV": {"HSE06": -0.72, "r²SCAN": -0.72, "PBEsol": -0.65}, "parts_of_PBEsol's_shift_eV": {"initial_state": -0.76, "final_state": 0.11}, "change_eV": {"HSE06": -0.16, "r²SCAN": -0.16, "PBEsol": -0.14}, "parts_of_PBEsol's_change_eV": {"initial_state": -0.13, "final_state": -0.01}, "size_check_eV": -0.03}], "near_atoms_angstrom": {"H254": [0.0, 0.0, 0.0], "Si176": [-0.35, 0.88, 1.07], "N215": [2.13, -0.53, 0.21], "N143": [-0.27, 0.95, -1.99], "N200": [-0.57, -2.32, 0.37], "N232": [-1.78, 1.68, 0.41], "N198": [-0.81, -0.15, 2.35], "H144": [0.56, 1.5, -1.95], "N236": [0.99, 1.85, 1.5], "Si166": [-1.75, 1.46, -1.31], "Si170": [-1.55, -1.53, 1.63], "Si179": [2.41, 0.99, 1.04], "Si193": [2.37, -0.78, -1.5], "Si192": [-1.1, -2.51, -1.3], "N197": [-2.89, -0.77, 0.88], "N224": [-0.87, -1.58, -2.75], "N230": [-2.91, 0.09, -1.7], "N250": [3.83, -1.64, -1.14]}, "PBEsol's initial-state changes of the near atoms' lines, with no hole, eV": {"Si176 2p": -1.25, "N215 1s": -0.31, "N143 1s": -0.55, "N200 1s": -0.23, "N232 1s": -0.51, "N198 1s": -0.54, "N236 1s": -0.51, "Si166 2p": -0.26, "Si170 2p": -0.21, "Si179 2p": -0.24, "Si193 2p": -0.15, "Si192 2p": -0.17, "N197 1s": -0.22, "N224 1s": -0.15, "N230 1s": -0.2}}], "agreement_of_the_functionals_on_the_changes": {"margin": 0.1, "all methods": {"on_each_atom's_sign": {"agree": 6, "disagree": 0}, "on_each_pair's_order": {"agree": 15, "disagree": 0}}, "r²SCAN against HSE06": {"on_each_atom's_sign": {"agree": 6, "disagree": 0}, "on_each_pair's_order": {"agree": 15, "disagree": 0}, "mean_difference": 0.00333, "mean_absolute_difference_as_percent_of_the_mean_size": 1.6, "mean_absolute_difference_in_changes_between_atoms_as_percent_of_their_mean_size": 1.6}, "PBEsol against HSE06": {"on_each_atom's_sign": {"agree": 6, "disagree": 0}, "on_each_pair's_order": {"agree": 15, "disagree": 0}, "mean_difference": -0.00833, "mean_absolute_difference_as_percent_of_the_mean_size": 9.8, "mean_absolute_difference_in_changes_between_atoms_as_percent_of_their_mean_size": 9.2}}, "median minutes for one hole on 32 CPUs, with each functional starting from the last one's orbitals": {"PBEsol": 2.5, "r²SCAN": 3.6, "HSE06": 14.3}, "run_times": ["single points of the ground state in VASP, in PBEsol, then r²SCAN, then HSE06, 3 runs (253 to 254 atoms): 1,359 to 2,279 s each on 32 vCPUs (AMD EPYC, Intel Xeon).", "single points with a core hole in VASP, in PBEsol, then r²SCAN, then HSE06, 15 runs (253 to 254 atoms): 929 to 1,522 s each on 32 vCPUs (AMD EPYC, Intel Xeon)."]}